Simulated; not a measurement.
{"formula": "MnAu2(CN)8·8H2O", "space_group": "P-1", "property": "Bader charges", "method": {"name": "r²SCAN+rVV10, with Bader's analysis of the density", "program": "our DFT code", "known_error": "In our tests on over 100 crystals, our DFT code's and VASP's mean charges of an element differed by 0.01 e in the median, and by about 0.3 e at most, in perchlorates, where our DFT code's match a calculation with all the electrons."}, "notes": ["Sites are numbered by element in the order of the structure's list, and are given only where an element's atoms differ by 0.05 e or more.", "A Bader charge is not an oxidation state: in a salt it's usually smaller, and in an alloy it also counts how the atoms share the space.", "Our own script averages the atoms' charges, and gives any maximum of the density on a bond between two like atoms of a non-metal or metalloid to those atoms.", "The values leave out spin–orbit coupling.", "The remaining notes are on the crystal's structure and ground state.", "Without a U, the gap in r²SCAN+rVV10 of a compound with moments on an open d shell can be several times too narrow.", "r²SCAN+rVV10 can choose the wrong magnetic order, or give one to a crystal that really has none."], "caution": "The crystal's structure or ground state is in some doubt; see the notes after the results.", "structure": {"cell": {"a": 6.407, "b": 8.312, "c": 10.249, "alpha": 93.72, "beta": 104.51, "gamma": 99.55}, "sites": [["Mn", "1a", 0, 0, 0], ["Au", "1f", 0.5, 0, 0.5], ["Au", "1g", 0, 0.5, 0.5], ["C", "2i", -0.0062, 0.5752, 0.3187], ["C", "2i", 0.0985, 0.7299, 0.5891], ["C", "2i", 0.3273, 0.0077, 0.3102], ["C", "2i", 0.4518, 0.2236, 0.5525], ["O", "2i", 0.0182, 0.2654, 0.0304], ["O", "2i", 0.267, 0.0325, 0.9073], ["O", "2i", 0.4015, 0.4519, 0.163], ["O", "2i", 0.4116, 0.7017, 1.0005], ["N", "2i", -0.0156, 0.6155, 0.2121], ["N", "2i", 0.1561, 0.8627, 0.6422], ["N", "2i", 0.2313, 0.0128, 0.1997], ["N", "2i", 0.427, 0.3536, 0.5842], ["H", "2i", 0.0207, 0.3113, 0.9441], ["H", "2i", 0.1479, 0.3315, 0.0973], ["H", "2i", 0.2436, 0.9958, 0.8118], ["H", "2i", 0.2618, 0.7226, 0.9729], ["H", "2i", 0.3928, 0.1251, 0.9355], ["H", "2i", 0.4058, 0.6181, 0.0641], ["H", "2i", 0.473, 0.497, 0.2566], ["H", "2i", 0.4997, 0.3931, 0.1265]], "relaxed_in": "r²SCAN+rVV10", "starting_structure": "a calculated one from the Materials Cloud three-dimensional crystals database, as copied in the data set Massive Atomic Diversity"}, "values": {"mean_charges_e": {"Mn": 1.62, "Au": 0.87, "C": 0.93, "O": -1.27, "N": -1.35, "H": 0.64}, "charges_of_unlike_sites_e": {"N1": -1.34, "N2": -1.34, "N3": -1.39, "N4": -1.34}, "mean_basin_volumes_Å3": {"Mn": 9.9, "Au": 20.1, "C": 11.6, "O": 18.8, "N": 22.1, "H": 1.8}}, "ground_state": {"method": "r²SCAN+rVV10", "program": "our DFT code", "energy_above_hull_meV_per_atom": 299, "magnetic_order": "ferromagnetic", "kind_of_order_is_decided_in_this_method": false}, "notes_on_the_results": {"notes": ["The basins leave out 3% of the cell, where the density is under 0.001 electrons per bohr³.", "The remaining notes are on the crystal's structure and ground state.", "The magnetic order is undecided, since the lowest states are too close to rank with confidence."]}, "run_times": {"this_property": ["Our DFT code, r²SCAN+rVV10 single point with Bader charges (43 atoms, 96 k-points, spin-polarised): 1.7 min on 16 vCPUs (AMD EPYC)."]}}